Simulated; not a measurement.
{"formula": "KPtAtO6", "space_group": "P312", "property": "band gap", "method": {"name": "HSE06, without phonons or spin–orbit coupling, but for the values that name the coupling", "program": "dft", "known_error": "We have no test on such crystals, and in our tests on nine compounds of Pd, Pt or Ir without moments, none an oxide, fluoride or chloride, HSE06 missed the measured gap by 0.3 eV on average, either way."}, "notes": ["The change that spin–orbit coupling makes to the gap is from HSE06 made self-consistent with it.", "The remaining notes are on the crystal's structure and ground state.", "Nearly all the compounds of At from which the hull is built are copies of like elements' compounds, so a missing competing phase is likelier than usual.", "Spin–orbit coupling, left out unless a result names it, is strong in At. In our r²SCAN tests it raised four astatides' formation energies by 0.2 eV per At atom, lowered KAtF₄'s by as much, and narrowed the astatides' gaps by up to 0.9 eV."], "values": {"band_gap_eV": 2.09, "gap_type": "indirect", "valence_top_at": "M", "conduction_bottom_at": "Γ", "least_direct_gap_eV": 2.34, "least_direct_gap_at": "M", "band_gap_with_spin_orbit_eV": 1.99, "least_direct_gap_with_spin_orbit_eV": 2.1}, "structure": {"cell": {"a": 5.338, "c": 5.998}, "sites": [["K", "1a", 0, 0, 0], ["Pt", "1d", "1/3", "2/3", 0.5], ["At", "1f", "2/3", "1/3", 0.5], ["O", "6l", 0.0095, 0.3712, 0.6828]], "relaxed_in": "r²SCAN", "starting_structure": "a guess, made by putting other elements into another crystal's structure, with its cell estimated from like compounds, by learned potentials and a fit to DFT's volumes"}, "ground_state": {"method": "r²SCAN", "program": "dft", "energy_above_hull_meV_per_atom": 77, "band_gap_eV": 1.13, "band_gap_with_spin_orbit_eV": 1.09, "magnetic_order": "none"}, "notes_on_the_results": {"notes": ["The coupling changes the ground state's gap by at most a third, and on average narrows its direct gaps by under a third of the least one, so the bands are taken not to be inverted by it."]}, "run_times": {"this_property": ["HSE06 single point with band energies (9 atoms, 5×5×5 k-mesh, bands at 6 k-points): 32 s on 16 vCPUs (AMD EPYC).", "HSE06+SOC single point with band energies (9 atoms, 5×5×5 k-mesh, bands at 3 k-points): 5.7 min on 16 vCPUs (Intel Xeon).", "Together these used 99 vCPU-minutes."]}}